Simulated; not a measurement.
{"formula": "YSi2", "space_group": "P6/mmm", "property": "relaxed structure and ground state", "method": {"name": "BEEF-vdW", "program": "VASP 6.6.1", "in_general": "The crystal is relaxed with density functional theory in VASP, a plane-wave PAW code, using BEEF-vdW, a nonlocal van der Waals functional that was trained on molecules, solids and surfaces, with spin. DFT starts from a learned potential's guess (PET-MAD or PET-OMat) where that lies near the starting structure, and from the starting structure too where the guess goes far. A few collinear magnetic orders are tried wherever a moment survives, and the relaxation keeps the starting symmetry unless such an order lowers it. All this is at 0 K, for perfectly ordered crystals, without zero-point energy, spin–orbit coupling or a Hubbard U. VASP gives the energies, forces and stresses, and our own optimiser moves the atoms and the cell, with the stress corrected for the finite cutoff.", "caveats": ["The real crystal lacks some of its Si. This is the ideal structure, with none missing."]}, "values": {"volume_Å3_per_atom": 19.02, "density_g_per_cm3": 4.22, "formation_energy_eV_per_atom": -0.5, "band_gap_eV": 0.0, "magnetic_order": "none"}, "structure": {"cell": {"a": 4.083, "c": 3.951}, "sites": [["Y", "1a", 0, 0, 0], ["Si", "2d", "1/3", "2/3", 0.5]], "relaxed_in": "BEEF-vdW", "starting_structure": "a calculated one from the Materials Project", "before_relaxation": {"space_group": "P6/mmm", "cell": {"a": 4.075, "c": 3.99}, "sites": [["Y", "1a", 0, 0, 0], ["Si", "2d", "1/3", "2/3", 0.5]]}}, "notes_on_the_results": {"notes": ["Relaxed YSi₂: space group P6/mmm, 3 atoms in the primitive cell, 19.02 Å³ per atom, 4.22 g/cm³", "Neighbours: Y has 12 Si at 3.08 Å. Si has 3 Si at 2.36 Å and 6 Y at 3.08 Å. The shortest Y–Y distance is 3.95 Å.", "Formation energy: −0.500 eV per atom, from hcp Y (space group P6_3/mmc) and Si (space group Fd-3m).", "Magnetism: no moments. No lower state came from starting with parallel spins.", "Band gap (BEEF-vdW): none, so it is a metal. The density of states at the Fermi level, averaged over about 0.1 eV, is 0.67 per eV per atom."]}, "run_times": {"this_calculation": ["VASP, BEEF-vdW single point, 3 runs (3 atoms, light settings): from 17 s (5×5×5 k-mesh, spin-polarised) to 17 s (8×8×8 k-mesh) on 16 vCPUs, summing to 51 s.", "The learned potential PET-OMat, finite-difference Hessian to precondition DFT's relaxation, 2 runs (3 atoms): 7 s each on 4 vCPUs (Intel Xeon).", "VASP, BEEF-vdW relaxation, 2 runs (3 atoms, 4 steps): 58 s (392 k-points) and 1.8 min (2,366 k-points) on 16 vCPUs (AMD EPYC).", "VASP, BEEF-vdW single point with band energies (3 atoms, 10×10×10 k-mesh, bands at 171 k-points): 36 s on 16 vCPUs (AMD EPYC).", "Together these used 68 vCPU-minutes."]}}